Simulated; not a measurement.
{"material": "amorphous Si₀.₆Dy₀.₄O₁.₅₄N₀.₁₇ on GaN", "family": "amorphous insulators on GaN and silicon carbide", "design": {"channel": "GaN", "host": "Si", "guest": "Dy", "share": 0.4, "nitrogen": 0.1}, "what": "one cell of amorphous Si₀.₆Dy₀.₄O₁.₅₄N₀.₁₇", "formula": "Dy16N6O63Si24", "method": "Quenched from the melt with the learned potential PET-MAD, which also gave the vibrations, and relaxed with its cell in r²SCAN (our DFT code). The gap with vibrations is from one snapshot, so its difference from the gap at rest is noisy. A gap is at Γ. It passes over one filled level for every 20 anions, and up to as many empty ones that are spread over fewer than ten atoms. The optical permittivity is from r²SCAN in VASP.", "check_against_measurements": {"summary": "Barriers for holes were compared with 18 photoemission values from three groups, mostly of simple oxides on GaN. A change of insulator within one group's values was 0.63 eV off, against 1.03 eV for predicting no change, but among the metal oxides alone it was hardly better than predicting no change. Barriers for electrons failed the same check (1.6 eV off, no better than no change), and oxynitrides, the interface's own dipole and the other properties are unchecked.", "properties": {"barrier for holes": {"bar": "missed, with an error in a change of 0.63 eV, where 0.5 was allowed and predicting no change gives 1.03", "least_change_taken_as_resolved": "0.65 eV"}}, "failed": {"barrier for electrons": "an error in a change of 1.63 eV, against a bar of 0.50 and 1.60 for predicting no change"}}, "known_limit": "Against 12 measured cases on GaN and SiC, ten of this method's conduction edges were within about 0.8 eV, as often high as low. MgO's was about 3 eV too low, and that of an oxide of Al and Ti 1.5 eV too high. So a change in the barrier for electrons between insulators was no better than predicting none. Where our DFT code holds a lanthanide's 4f shell in the core, it uses pslibrary's PAW files with an added f projector. That projector was set by agreement with VASP, so a repeat in VASP isn't wholly independent.", "caveats": ["The learned potential treated Dy as Y. DFT has Dy with its 4f shell in the core, so the edges leave out any 4f levels.", "By our own rule, a cell is partly crystallised if its cations' strongest Bragg peak is over half a perfect crystal's. Glassy ones have 0.15 to 0.4 of it, and some lie between.", "The hybrid's gaps of these glasses can miss those of real films by about 2 eV either way. Silica's is 9.9 eV against a measured 8.9 (Afanas'ev and Stesmans, 2000), and MgO's barriers on GaN are 2.3 eV for holes and 0.1 for electrons, against a measured 1.2 and 2.8 (Supardan and colleagues, 2019)."], "quench_ps": 13.8, "partly_crystallised": false, "density_g_cm3": 4.711, "optical_permittivity_zz": 2.852, "gap_ev": {"r2scan": 4.614, "hse06": 5.538, "dielectric_dependent_pbe0": 7.154, "dielectric_dependent_pbe0_with_vibrations": 7.18}, "cations": {"Dy": {"anions_around": 6.375, "median_bond_angstrom": 2.32}, "Si": {"anions_around": 4.0, "median_bond_angstrom": 1.632}}, "largest_force_left_ev_angstrom": 0.03, "structure_from_learned_potential": {"lattice_angstrom": [[11.565, 0.0, 0.0], [0.0, 11.565, 0.0], [0.0, 0.0, 11.565]], "sites_fractional": [["Si", 0.6885, 0.0735, 0.4124], ["Dy", 0.6029, 0.5933, 0.6392], ["Si", 0.8951, 0.4717, 0.9238], ["O", 0.1433, 0.593, 0.9988], ["Dy", 0.8676, 0.5855, 0.2197], ["O", 0.3903, 0.9128, 0.8297], ["Dy", 0.8767, 0.6614, 0.4882], ["O", 0.2861, 0.0118, 0.0215], ["O", 0.178, 0.9559, 0.8145], ["N", 0.2508, 0.482, 0.7031], ["O", 0.8718, 0.5002, 0.3842], ["Si", 0.7913, 0.2454, 0.8526], ["O", 0.6611, 0.6243, 0.8338], ["O", 0.4779, 0.7197, 0.3661], ["O", 0.7415, 0.0404, 0.6801], ["O", 0.4595, 0.567, 0.7978], ["Si", 0.8991, 0.3446, 0.142], ["O", 0.6505, 0.8421, 0.2861], ["Dy", 0.2743, 0.8876, 0.6579], ["Si", 0.3524, 0.5878, 0.7017], ["Dy", 0.2895, 0.1902, 0.3727], ["Dy", 0.8102, 0.3178, 0.3842], ["N", 0.9379, 0.2061, 0.8546], ["O", 0.0627, 0.9785, 0.4838], ["O", 0.0519, 0.7415, 0.8472], ["O", 0.2207, 0.7782, 0.2334], ["O", 0.0824, 0.5781, 0.2506], ["Dy", 0.9731, 0.9169, 0.864], ["Si", 0.0485, 0.3051, 0.84], ["O", 0.2333, 0.8051, 0.9762], ["O", 0.6665, 0.6106, 0.2623], ["Si", 0.6228, 0.7189, 0.3435], ["O", 0.0309, 0.5712, 0.5467], ["O", 0.7404, 0.26, 0.723], ["Si", 0.2432, 0.346, 0.6612], ["O", 0.7979, 0.6389, 0.6694], ["Si", 0.6747, 0.0341, 0.9961], ["O", 0.509, 0.2795, 0.1669], ["Si", 0.5322, 0.3789, 0.4514], ["O", 0.5981, 0.9847, 0.4733], ["Si", 0.5387, 0.6147, 0.9091], ["Si", 0.7898, 0.679, 0.8042], ["O", 0.0266, 0.8008, 0.0559], ["O", 0.9881, 0.3496, 0.2505], ["O", 0.8126, 0.815, 0.8094], ["N", 0.9423, 0.4579, 0.0597], ["Si", 0.113, 0.7256, 0.9732], ["Si", 0.3191, 0.4835, 0.3176], ["O", 0.2268, 0.0063, 0.3136], ["O", 0.7903, 0.3791, 0.9024], ["O", 0.5626, 0.8151, 0.7189], ["O", 0.8844, 0.8424, 0.5512], ["Si", 0.9962, 0.1691, 0.9904], ["O", 0.5502, 0.5348, 0.0186], ["O", 0.7081, 0.1846, 0.5061], ["O", 0.8679, 0.604, 0.8944], ["O", 0.8137, 0.0235, 0.3865], ["O", 0.9457, 0.3048, 0.5141], ["O", 0.0026, 0.4379, 0.831], ["N", 0.2664, 0.6, 0.3945], ["O", 0.6051, 0.9563, 0.9008], ["O", 0.2361, 0.3719, 0.3036], ["Dy", 0.5878, 0.4449, 0.1822], ["O", 0.7195, 0.1531, 0.9277], ["O", 0.5791, 0.073, 0.0914], ["Dy", 0.1038, 0.6237, 0.7077], ["Si", 0.0933, 0.0277, 0.3552], ["Si", 0.5391, 0.1497, 0.2016], ["O", 0.3529, 0.2621, 0.6839], ["O", 0.6497, 0.139, 0.2938], ["O", 0.5841, 0.4263, 0.5685], ["O", 0.5066, 0.7493, 0.9343], ["O", 0.9089, 0.2145, 0.0892], ["O", 0.2785, 0.7047, 0.7308], ["Dy", 0.8287, 0.9085, 0.2351], ["Si", 0.5223, 0.8587, 0.8462], ["Si", 0.4212, 0.1755, 0.5945], ["Si", 0.2052, 0.6489, 0.2649], ["O", 0.6732, 0.7047, 0.4794], ["O", 0.8819, 0.7406, 0.3083], ["O", 0.1016, 0.2748, 0.9721], ["O", 0.0359, 0.0403, 0.0037], ["N", 0.4243, 0.6122, 0.5765], ["O", 0.013, 0.9807, 0.2535], ["O", 0.7826, 0.9676, 0.053], ["O", 0.2965, 0.5502, 0.1908], ["O", 0.1929, 0.3146, 0.5322], ["Dy", 0.0462, 0.1704, 0.5759], ["Dy", 0.1347, 0.4503, 0.1112], ["Dy", 0.0634, 0.433, 0.4262], ["Si", 0.0033, 0.902, 0.5878], ["O", 0.0987, 0.8074, 0.6227], ["O", 0.6351, 0.3663, 0.3618], ["O", 0.7719, 0.3766, 0.1886], ["O", 0.1332, 0.2756, 0.7343], ["N", 0.3446, 0.0663, 0.5356], ["O", 0.0963, 0.1645, 0.387], ["Dy", 0.4257, 0.9396, 0.3884], ["Dy", 0.7066, 0.878, 0.6136], ["O", 0.3266, 0.812, 0.4907], ["O", 0.4483, 0.2657, 0.4773], ["Dy", 0.1601, 0.9263, 0.1346], ["Si", 0.6816, 0.1584, 0.6457], ["Si", 0.2739, 0.9293, 0.9134], ["Si", 0.3742, 0.6822, 0.4625], ["O", 0.432, 0.0937, 0.2743], ["O", 0.4499, 0.4555, 0.3551], ["O", 0.5429, 0.1536, 0.6596], ["O", 0.9871, 0.0026, 0.6842]]}, "structure_after_r2scan": {"lattice_angstrom": [[11.674, -0.231, -0.021], [-0.231, 11.352, 0.286], [-0.021, 0.286, 11.624]], "sites_fractional": [["Si", 0.691, 0.0856, 0.4237], ["Dy", 0.5956, 0.585, 0.645], ["Si", 0.9027, 0.4699, 0.9248], ["O", 0.1624, 0.5809, 0.9963], ["Dy", 0.921, 0.6244, 0.1952], ["O", 0.3858, 0.9183, 0.8309], ["Dy", 0.8589, 0.6517, 0.4779], ["O", 0.2745, 0.0245, 0.0135], ["O", 0.1814, 0.9678, 0.804], ["N", 0.2437, 0.4797, 0.7114], ["O", 0.8921, 0.5111, 0.3582], ["Si", 0.7903, 0.2465, 0.8524], ["O", 0.6577, 0.6303, 0.8352], ["O", 0.4696, 0.7172, 0.3714], ["O", 0.7421, 0.0478, 0.6879], ["O", 0.455, 0.5654, 0.8029], ["Si", 0.9046, 0.3356, 0.1413], ["O", 0.6322, 0.855, 0.3071], ["Dy", 0.2743, 0.8917, 0.6521], ["Si", 0.3469, 0.5882, 0.7091], ["Dy", 0.2912, 0.1766, 0.3731], ["Dy", 0.821, 0.3259, 0.3767], ["N", 0.933, 0.2046, 0.8505], ["O", 0.0733, 0.9209, 0.4484], ["O", 0.0525, 0.7355, 0.8585], ["O", 0.2372, 0.7839, 0.2307], ["O", 0.0993, 0.5755, 0.2446], ["Dy", 0.9943, 0.9161, 0.8219], ["Si", 0.0493, 0.3035, 0.8394], ["O", 0.2237, 0.8145, 0.9771], ["O", 0.6506, 0.6204, 0.2627], ["Si", 0.6121, 0.7171, 0.3489], ["O", 0.0257, 0.5866, 0.546], ["O", 0.7357, 0.269, 0.7253], ["Si", 0.2428, 0.3461, 0.6613], ["O", 0.7924, 0.6277, 0.6696], ["Si", 0.6616, 0.0391, 0.0073], ["O", 0.5016, 0.287, 0.1877], ["Si", 0.5393, 0.3789, 0.4507], ["O", 0.6069, 0.9877, 0.4898], ["Si", 0.5361, 0.6141, 0.9103], ["Si", 0.7894, 0.6737, 0.7992], ["O", 0.0353, 0.7534, 0.0829], ["O", 0.9951, 0.3363, 0.2483], ["O", 0.8201, 0.8132, 0.794], ["N", 0.9534, 0.4548, 0.0587], ["Si", 0.1182, 0.7122, 0.9799], ["Si", 0.3282, 0.4784, 0.3174], ["O", 0.2124, 0.0215, 0.2876], ["O", 0.7953, 0.3784, 0.9037], ["O", 0.559, 0.8306, 0.7237], ["O", 0.8795, 0.8318, 0.5426], ["Si", 0.9877, 0.1557, 0.9858], ["O", 0.551, 0.5287, 0.0191], ["O", 0.7057, 0.1972, 0.5117], ["O", 0.8673, 0.6023, 0.8929], ["O", 0.8179, 0.0473, 0.3978], ["O", 0.9472, 0.3252, 0.5117], ["O", 0.0066, 0.44, 0.8293], ["N", 0.2675, 0.5893, 0.3939], ["O", 0.5937, 0.9609, 0.9131], ["O", 0.246, 0.3633, 0.2978], ["Dy", 0.606, 0.4489, 0.1838], ["O", 0.7162, 0.1546, 0.932], ["O", 0.5682, 0.0887, 0.0946], ["Dy", 0.0976, 0.6194, 0.7136], ["Si", 0.0853, 0.0218, 0.3449], ["Si", 0.5343, 0.1533, 0.2097], ["O", 0.3518, 0.2626, 0.6769], ["O", 0.6453, 0.138, 0.3], ["O", 0.5804, 0.422, 0.5718], ["O", 0.4996, 0.7467, 0.9346], ["O", 0.9117, 0.2039, 0.0874], ["O", 0.2744, 0.7047, 0.7324], ["Dy", 0.8139, 0.9278, 0.2499], ["Si", 0.5156, 0.8647, 0.8492], ["Si", 0.4213, 0.1742, 0.5953], ["Si", 0.2238, 0.6492, 0.2587], ["O", 0.6638, 0.6948, 0.4828], ["O", 0.8728, 0.7539, 0.3045], ["O", 0.0993, 0.2633, 0.9696], ["O", 0.0202, 0.0212, 0.9867], ["N", 0.4192, 0.6101, 0.5844], ["O", 0.0012, 0.9911, 0.24], ["O", 0.7584, 0.9695, 0.0756], ["O", 0.3098, 0.554, 0.1915], ["O", 0.191, 0.3249, 0.5324], ["Dy", 0.0414, 0.1882, 0.5763], ["Dy", 0.1457, 0.434, 0.1171], ["Dy", 0.0708, 0.4576, 0.4267], ["Si", 0.0027, 0.8924, 0.5653], ["O", 0.0863, 0.8144, 0.6471], ["O", 0.6474, 0.3789, 0.3678], ["O", 0.776, 0.3567, 0.1835], ["O", 0.1317, 0.2716, 0.7358], ["N", 0.3455, 0.0609, 0.5396], ["O", 0.0933, 0.147, 0.4061], ["Dy", 0.4536, 0.9259, 0.3921], ["Dy", 0.7143, 0.8809, 0.6252], ["O", 0.3237, 0.8085, 0.4901], ["O", 0.4549, 0.2595, 0.4733], ["Dy", 0.1524, 0.926, 0.1304], ["Si", 0.6781, 0.1647, 0.6508], ["Si", 0.2706, 0.9408, 0.9092], ["Si", 0.3673, 0.6767, 0.4679], ["O", 0.431, 0.0814, 0.2807], ["O", 0.4568, 0.459, 0.3596], ["O", 0.5404, 0.1535, 0.6649], ["O", 0.9872, 0.0075, 0.6427]]}, "run_times": ["r²SCAN and HSE06 on the channel's crystal in our DFT code (4 atoms): 11 s on 16 vCPUs (Intel Xeon).", "melt, quench and vibrations of the glass with PET-MAD, 6 runs (109 atoms): 2,090 to 2,168 s each on 4 vCPUs (AMD EPYC).", "r²SCAN relaxation of the glass in our DFT code, 6 runs (109 atoms): 207 to 809 s each on 16 vCPUs (AMD EPYC, Intel Xeon).", "levels of the glass in our DFT code, once with HSE06 and twice with dielectric-dependent PBE0, 6 runs (109 atoms): 209 to 1,021 s each on 16 vCPUs (AMD EPYC, Intel Xeon).", "melt and quench of the insulator on the channel with PET-MAD, 10 runs (293 atoms): 909 to 2,349 s each on 16 vCPUs (AMD EPYC, Intel Xeon).", "r²SCAN relaxation of the stack in our DFT code, 10 runs (383 atoms): 430 to 835 s each on 16 vCPUs (AMD EPYC, Intel Xeon)."]}